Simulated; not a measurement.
{"formula": "Ba5Ag5Zn2", "space_group": "C2/m", "property": "relaxed structure and formation energy", "method": {"name": "r²SCAN", "program": "dft", "known_error": "On alloys and other crystals with few anions or none in our tests, it missed measured formation enthalpies by 0.05 eV per atom and volumes by 1.5% on average. Its competing phases and elements may have used any of our builds. Put on one zero, their energies agreed within 0.13 meV per atom in nine of ten, but about one magnetic run in fifty ended in another state."}, "notes": ["A learned potential took the relaxation's first steps, and DFT finished it. No distortion of lower symmetry was looked for, except any that an order of spins or orbitals brings, so the crystal may be unstable against one.", "The hull is built from a list of measured and predicted phases of these elements, in the same method. Most of those were relaxed by a learned potential and then loosely by DFT, which in a few left the potential's cell as it was.", "In our tests the cohesive energies of 22 transition metals missed by 0.4 eV per atom on average, and a compound carries its elements' errors in proportion.", "The states at the Fermi level are averaged over about 0.1 eV.", "A label such as Ba1 counts that element's sites, in the structure's order.", "The formation energy is relative to bcc Ba, fcc Ag and hcp Zn.", "Our list of phases has no other structure of this formula, so none was compared."], "structure": {"cell": {"a": 17.406, "b": 4.57, "c": 13.027, "beta": 130.97}, "sites": [["Ba", "2a", 0, 0, 0], ["Ba", "4i", 0.3122, 0, 0.4149], ["Ba", "4i", 0.3785, 0, 0.1814], ["Ag", "2c", 0, 0, 0.5], ["Ag", "4i", 0.0709, 0, 0.3278], ["Ag", "4i", 0.2988, 0, 0.8489], ["Zn", "4i", 0.3864, 0, 0.7347]], "relaxed_in": "r²SCAN", "before_relaxation": {"source": "a calculated one from the Alexandria database", "space_group": "C2/m", "cell": {"a": 17.541, "b": 4.585, "c": 13.164, "beta": 130.73}, "sites": [["Ba", "2a", 0, 0, 0], ["Ba", "4i", 0.3118, 0, 0.4161], ["Ba", "4i", 0.3778, 0, 0.1787], ["Ag", "2c", 0, 0, 0.5], ["Ag", "4i", 0.069, 0, 0.3283], ["Ag", "4i", 0.2962, 0, 0.8492], ["Zn", "4i", 0.386, 0, 0.7368]]}}, "values": {"formation_energy_eV_per_atom": -0.22, "energy_above_hull_meV_per_atom": 48, "cohesive_energy_eV_per_atom": 2.51, "band_gap_eV": 0.0, "states_at_fermi_level_per_eV_per_atom": 0.71, "unenhanced_sommerfeld_coefficient_mJ_per_K2_per_mol_of_atoms": 1.68, "density_g_per_cm3": 5.76, "volume_Å3_per_atom": 32.6, "magnetic_order": "none", "dimensions_of_bonding": 3, "is_polar": false, "nearest_neighbours_Å": {"Ag–Zn": 2.69, "Ag–Ag": 3.19, "Ba–Ag": 3.41, "Ba–Zn": 3.46}, "neighbours": {"Ba1": "4 Zn at 3.48 Å and 6 Ag (4 at 3.51 and 2 at 3.58 Å)", "Ba2": "7 Ag at 3.41 to 3.56 Å, 3 Zn (1 at 3.46 and 2 at 3.48 Å) and 1 Ba at 3.90 Å", "Ba3": "7 Ag at 3.42 to 3.93 Å, 1 Zn at 3.47 Å and 1 Ba at 3.90 Å", "Ag1": "2 Ag at 3.19 Å (180° apart) and 8 Ba (4 at 3.52 and 4 at 3.93 Å)", "Ag2": "2 Zn at 2.69 Å (116° apart), 1 Ag at 3.19 Å and 6 Ba at 3.41 to 3.58 Å", "Ag3": "1 Zn at 2.74 Å and 7 Ba at 3.47 to 3.65 Å", "Zn": "3 Ag (2 at 2.69 and 1 at 2.74 Å) and 6 Ba (1 at 3.46, 1 at 3.47 and 4 at 3.48 Å)"}, "lowest_mixture_of_other_formulas": [{"formula": "BaAg", "space_group": "Pnma", "share_of_atoms": 0.7, "formation_energy_eV_per_atom": -0.267, "structure_is_from": "the Materials Project"}, {"formula": "BaZn5", "space_group": "Cmcm", "share_of_atoms": 0.2, "formation_energy_eV_per_atom": -0.26, "structure_is_from": "the Materials Project"}, {"formula": "BaAg2", "space_group": "P6/mmm", "share_of_atoms": 0.1, "formation_energy_eV_per_atom": -0.291, "structure_is_from": "the Materials Project"}], "energy_above_that_mixture_meV_per_atom": 48}, "notes_on_the_results": {"notes": ["The BaAg₂ in the mixture lies 7 meV per atom below a measured form, which is in space group Imma (COD 2009180).", "No lower state came from starting with parallel or opposed spins."]}, "run_times": {"relaxation_and_ground_state": ["The learned potential PET-MAD, first guess at the structure, which DFT may not use (12 atoms): 16 s on 4 vCPUs (AMD EPYC).", "r²SCAN single point, 3 runs (12 atoms): from 14 s (80 k-points, light settings) to 65 s (30 k-points, spin-polarised) on 4 vCPUs (Intel Xeon), summing to 1.8 min.", "r²SCAN single point, 9 runs: from 12 s (12 atoms, 80 k-points, spin-polarised, light settings) to 55 s (24 atoms, 48 k-points, spin-polarised, light settings) on 16 vCPUs (Intel Xeon), summing to 3.5 min.", "r²SCAN relaxation (12 atoms, 120 k-points, 6 steps): 20 s on 16 vCPUs (Intel Xeon).", "r²SCAN single point with band energies (12 atoms, 120 k-points, bands at 168 k-points): 24 s on 16 vCPUs (Intel Xeon).", "Together these used 76 vCPU-minutes."]}}